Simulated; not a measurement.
{"formula": "Ba3SrBiO6", "space_group": "R-3", "property": "vacancy", "of": {"defect": "Bi vacancy", "site": ["Bi", "3b", 0, 0, 0.5], "charge": 0}, "method": {"name": "r²SCAN supercell, relaxed in a fixed cell", "program": "dft", "known_error": "In 25 pure metals the vacancy's energy was 0.3 eV from the measured one on average and up to 1.1 eV off, and five vacancies other than O's in compounds with a gap were 0.2 to 1.1 eV too low; no alloy or metallic compound was checked, and of magnetic compounds only two oxides, whose O vacancies were 0.3 and 0.9 eV too high."}, "notes": ["It is in a supercell of 66 atoms that repeats every 10.6 Å.", "In the compound the chemical potential of Bi is at most its element's, and wherever it is lower, the vacancy costs less by as much.", "Only the neutral defect was calculated, though in a crystal with a gap a charged one may cost less.", "An element's sites are numbered in the order in which the structure lists them.", "The values leave out spin–orbit coupling."], "structure": {"cell": {"a": 10.605, "c": 12.554}, "sites": [["Ba", "18f", 0.0043, 0.3608, 0.2489], ["Sr", "6c", 0, 0, 0.2524], ["Bi", "3a", 0, 0, 0], ["Bi", "3b", 0, 0, 0.5], ["O", "18f", 0.0183, 0.1858, 0.3837], ["O", "18f", 0.0273, 0.8525, 0.899]], "relaxed_in": "r²SCAN", "starting_structure": "a guess, made by putting other elements into another crystal's structure, and relaxing or resizing it with learned potentials"}, "values": {"formation_energy_with_its_atom_put_in_its_element_eV": 1.55, "the_same_with_no_atom_moved_eV": 5.66, "element_as": "rhombohedral Bi (space group R-3m)", "change_of_net_moment_muB": 1.0}, "ground_state": {"method": "r²SCAN", "program": "dft", "energy_above_hull_meV_per_atom": 7, "magnetic_order": "none"}, "notes_on_the_results": {"notes": ["Of the sites that DFT relaxed, the cheapest is Bi2. In the unrelaxed cell, electrons or holes crowd the bands, for which our own rough estimate has taken 0.41 eV off. Without such corrections, relaxing gains 4.51 eV.", "Relaxing moves the nearest atoms: 6 O by 0.19 Å outwards on average.", "The crystal's gap in r²SCAN is 0.77 eV, and the vacancy leaves 1.0 empty states in it, about 0.5 eV above the valence band.", "The vacancy is set against the supercell relaxed without it, which lies 0.20 eV under the undistorted crystal. A learned potential (PET-OMat) gave DFT its first guesses, and found no other low minimum by pushing the atoms around this vacancy. Six further starting structures for DFT had a new bond between two of the vacancy's anions, or one anion moved into the empty site. One of the second kind gave the lowest form. Its lead over the other forms may include the crystal's own gain. Also relaxed: Bi1 from its first guess, 0.20 eV higher (its largest move is O's 0.46 Å and its highest filled level lies about 0.3 eV above the valence band); Bi2 from its first guess, 0.21 eV higher (its largest move is Sr's 0.37 Å and its highest filled level lies about 0.3 eV above the valence band); Bi2 from a starting structure with bonded anions, 2.62 eV higher (its largest move is O's 2.71 Å and its shortest new contact is O–O at 1.48 Å); Bi2 from a starting structure with bonded anions, 2.81 eV higher; Bi1 from a starting structure with bonded anions, 3.11 eV higher.", "The remaining notes are on the crystal's structure and ground state.", "At its size, the gap in r²SCAN is typically 20 to 40% too narrow, by our tests, and can be under half the real one."]}, "run_times": {"this_property": ["The learned potential PET-OMat, relaxations of a supercell with a vacancy (65 atoms, 2 defect positions): 40 s on 16 vCPUs (Intel Xeon).", "r²SCAN relaxation in a fixed cell, 21 runs (9 k-points): from 21 s (65 atoms, 7 steps) to 3.0 min (65 atoms, 17 steps) on 16 vCPUs, summing to 32 min.", "r²SCAN single point, 25 runs: from 12 s (65 atoms, 9 k-points, spin-polarised) to 3.3 min (65 atoms, 36 k-points, spin-polarised) on 16 vCPUs, summing to 27 min.", "r²SCAN single point (22 atoms, 27 k-points): 15 s on 4 vCPUs (Intel Xeon).", "Together these used 16 vCPU-hours.", "Its runs, timed or not, include those on the perfect crystal, but not any shared ones behind its element's energy."]}}